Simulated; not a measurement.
{"step": "Al(C2H5)3* → Al(C2H5)2* + C2H5*", "covered_by": "(Cp)*, 5 in the cell, or 3.1 a nm²", "abbreviations": {"Cp": "cyclopentadienyl, C5H5"}, "face": "RuAl(100)", "about": "Part of a network of reactions for the thermal atomic layer deposition of RuAl on itself. The slab was cut from the crystal at rev-vdW-DF2's lattice (a = 2.993 Å), and is 8.8 Å thick, with its lowest 57% of atoms held and Al outermost. In rev-vdW-DF2 it had the lowest surface energy of 8 endings of 5 low-index faces that aren't polar, each in its smallest cell, at chemical potentials midway between those of the film's equilibria with its two neighbouring solids. In rev-vdW-DF2's tests of this slab with Cl, CO and an adatom, a finer k-mesh than the energies' moved an energy of adsorption by up to 0.02 eV (0.9%), a wider cell (where the site was the same) by 0.02 eV (0.9%), and more held layers by 0.02 eV (1.2%), where the percentages are of those energies' mean size.", "method": "Plane-wave PAW DFT in our DFT code. rev-vdW-DF2 made the structures and vibrations, from starts that learned potentials proposed, and r²SCAN+rVV10, optB88-vdW and RPBE are single points on those structures. optB88-vdW is close kin to rev-vdW-DF2, so their agreement shows little. RPBE has no dispersion, so it binds large fragments too weakly, to the slab and to each other. A star marks what is adsorbed. Energies are electronic, with no zero-point energy unless they say so. PET-MAD ran with D3 dispersion. The slab is Al72Ru54, with its lowest 72 atoms held, in a cell of 1.61 nm² by 30 Å, with a dipole correction. Its k-mesh is 2×2 shifted for structures and 3×3 for energies, which are extrapolated from a Gaussian smearing of 0.2 eV. Each energy had a search for lower electronic states. rev-vdW-DF2's also tested for a magnet, and the other methods have spin only where it found one. In a bond or a structure the slab's atoms are marked (s) and the layer's (l), and z is from the slab's highest atom under the layer alone. Atoms count as bonded within 1.22 times the sum of their covalent radii plus 0.1 Å, and hollows of different stacking aren't told apart. Wavenumbers are with the slab held still, so by the reduced mass the stretch of a bond to one of its atoms is too low, by up to about half where that atom is much the lighter. The layer is held still too, so the stretch of a heavy atom's bond to one of its light atoms can be several times too low. The layer's copies are spectators, and whatever the equation names is added to them. Every structure has that same count, which stay whole on the slab but are arranged anew, and its energy is taken against the layer alone, as its own search arranged it, which needn't be the lowest way. What is added can squeeze the spectators into the rest of a small cell, which can cost more than on a wide face at this coverage. Only a metal atom that is added, bare or in a complex, may bond to spectators, and not if one of its ligands is their like. Any other bond to one counts as another species, and so as another step. Whether such a layer would form, or last at a process's temperature, isn't tested here. Each reactant and product is at its lowest found, in a cell of its own with the whole layer. But Al(C2H5)3* was sought by landing the free molecule, so a lower form may lie behind a barrier. A path may pass through such a form, and the values still count from the given one.", "the_layer_alone_in_rev-vdW-DF2": {"copies_by_their_bonds": {"C to 1 Al": 3, "C to 1 Al (×2)": 2}}, "search": "The learned potential PET-MAD began 18 scans and 40 guesses with the bonds half made, tried tops in 112 further arrangements of the spectators, and refined the lowest.", "known_errors": ["Against 15 barriers of small molecules on Ru, Rh, Ir and NiAl, derived from measurements (three are those of functionals that match molecular beams, one of them RPBE), the mean absolute error was 0.41 eV (46% of the mean size) in rev-vdW-DF2, 0.50 (55%) in r²SCAN+rVV10, 0.35 (39%) in optB88-vdW and 0.16 (18%) in RPBE. On average rev-vdW-DF2 put the 7 from the gas 0.56 eV (77%) too low, the 5 splittings on the surface 0.29 eV (31%) too low and the 3 recombinations 0.28 eV (22%) too high. In rev-vdW-DF2, 29 differences between them of over 0.2 eV (0.87 on average) were 58% off, and 86% had the right sign. So rev-vdW-DF2 missed our pass mark (0.2 eV and 25%, with differences under 50% off and 85% right in sign). RPBE met it. Trends between faces are barely tested. No measured case had a halogen, a precursor or a large ligand, or was on Mo or a silicide.", "In all 26 whole reactions that were checked against tabulated enthalpies (of metal halides, carbonyls and RuO₄), all four methods put the way from the gaseous precursor to the film too far uphill, by a mean 1.6 to 1.9 eV a molecule (47% to 57% of the mean size). Their spread doesn't show this error, and how it's shared among the steps is unknown.", "That check is of clean faces. Among spectators only two values were checked, water's binding among O on Ru and CO's barrier to burning among O on Rh (with 0.44 of a layer, against the measured 0.5), and the mean absolute error was 0.18 eV (20% of the mean size) in rev-vdW-DF2, 0.33 (37%) in r²SCAN+rVV10, 0.18 (21%) in optB88-vdW and 0.27 (30%) in RPBE. These are too few for a pass.", "A lower arrangement may exist. A fragment that is no step's reactant has seldom had such a start.", "Of 161 random states and tops on covered faces, a search twice as long from another seed found one lower by over 0.1 eV for 29 (18%), by 1.12 eV at most, and only a higher one for 25. It found one for 1 of the 2 that had none.", "In 14 random cases with no spin in the narrower cells, VASP's r²SCAN+rVV10 gave the saddles' heights over their two ends within 0.008 eV of this program's on average (1.0% of their mean size), and 0.04 eV at worst."], "outcome": "Its barrier is unknown, which doesn't show that the step is slow. At the top that was found, a spectator had reacted or been pushed off, or an atom of the slab had left its site. That may mean that the layer leaves it no room or reacts with it, or only that the search failed.", "notes": ["Al(C2H5)3* is bound differently on the clean face (Al to 4 Al and 1 Ru; C to 1 Al (×2)), so the two faces' values are of unlike states."], "run_times": ["a search for a fragment's layers with the learned potential PET-MAD (226 atoms): 6,252 s on 16 vCPUs (AMD EPYC).", "anneals by molecular dynamics, and relaxations with a learned potential, and not DFT (176 atoms): 105 s on one shared H100.", "relaxations with a learned potential, and not DFT (176 atoms): 4 s on one shared H100.", "rev-vdW-DF2 relaxation of a slab in our DFT code, 4 runs (176 atoms): 517 to 1,023 s each on 16 vCPUs (AMD EPYC).", "rev-vdW-DF2 single point on a slab in our DFT code, with a search for lower electronic states, 4 runs (176 to 198 atoms): 82 to 1,129 s each on 16 vCPUs (AMD EPYC, Intel Xeon).", "a search for a fragment's poses with the learned potential PET-MAD (148 atoms): 2,093 s on 16 vCPUs (AMD EPYC).", "a search for a step's saddles with the learned potential PET-MAD, 2 runs (148 to 198 atoms): 2,459 to 5,389 s each on 16 vCPUs (AMD EPYC).", "a search for a fragment's poses among spectators with the learned potential PET-MAD (198 atoms): 6,381 s on 16 vCPUs (Intel Xeon).", "rev-vdW-DF2 search for a saddle and its ends in our DFT code, with the learned potential PET-MAD choosing the steps (198 atoms): 3,198 s on 16 vCPUs (Intel Xeon).", "r²SCAN+rVV10 single point on a slab in our DFT code, with a search for lower electronic states, 2 runs (176 to 198 atoms): 257 to 402 s each on 16 vCPUs (AMD EPYC).", "optB88-vdW single point on a slab in our DFT code, with a search for lower electronic states, 2 runs (176 to 198 atoms): 135 to 250 s each on 16 vCPUs (AMD EPYC, Intel Xeon).", "RPBE single point on a slab in our DFT code, with a search for lower electronic states, 2 runs (176 to 198 atoms): 76 to 94 s each on 16 vCPUs (AMD EPYC).", "rev-vdW-DF2 force constants of an adsorbate by finite differences in our DFT code, 4 runs (198 atoms): 1,262 to 4,109 s each on 16 vCPUs (AMD EPYC, Intel Xeon)."]}